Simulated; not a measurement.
{"formula": "BaW4O12", "space_group": "Im-3m", "property": "magnetic ground state among collinear orders", "method": {"name": "r²SCAN+U (U = 3 eV on W)", "program": "dft", "known_error": "On oxides and halides with a U in our tests, it told rightly whether a magnet has a net moment or is an antiferromagnet in 158 of 184, missed measured ordered moments by 0.3 μB on average, and gave an order to 10 of 11 that really have none."}, "notes": ["The moments are spins alone, and a site's is that within a sphere whose radius is about 0.4 of its atom's shortest bond.", "The values with spin–orbit coupling rest on a further run, with no atom moved and the spins started along c. All the others leave it out.", "The polarisation is averaged over about 0.1 eV.", "This is the lowest state found from six collinear starts."], "caution": "Some of these results are doubtful; see the notes after them.", "values": {"magnetic_order": "ferromagnetic", "kind_of_order_is_decided_in_this_method": false, "net_moment_μB_per_formula_unit": 0.39, "magnetisation_T": 0.02, "site_moments_μB": {"W": 0.06}, "spin_polarisation_at_fermi_level_percent": 2, "with_spin_orbit": {"net_spin_moment_μB_per_formula_unit": 0.0}, "without_it_on_the_same_k_points": {"net_spin_moment_μB_per_formula_unit": 0.09}}, "structure": {"cell": {"a": 7.732}, "sites": [["Ba", "2a", 0, 0, 0], ["W", "8c", 0.25, 0.25, 0.25], ["O", "24h", 0, 0.2486, 0.2486]], "relaxed_in": "r²SCAN+U (U = 3 eV on W)", "starting_structure": "a calculated one from the Alexandria database"}, "ground_state": {"method": "r²SCAN+U", "program": "dft", "energy_above_hull_meV_per_atom": 67}, "notes_on_the_results": {"notes": ["Its moments are too faint for the states to be ranked, so the kind of order isn't decided.", "One compound that might be among its lowest competing phases, W₈O₂₁ (from the Materials Project, space group Pbam, with 116 atoms in its primitive cell), went uncalculated, so the energy above the hull may be too low.", "The pairs that O bridges at over 140° are W–O–W at 3.87 Å (179°).", "The ground state's Fermi level lies about 1.4 eV above a gap of about 0.8 eV, with 2 electrons between them for every 17 atoms.", "The crystal comes out as a metal with its U, which suits insulators: a U favours moments, and an order of charges or orbitals that would open a gap can be missed.", "The moments vanish in a run with spin–orbit coupling, so the magnetic order that is given may exist only without it."]}}